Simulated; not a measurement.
{"fragment": "AlI", "formula": "AlI", "covered_by": "F*, 14 in the cell, or 13.8 a nm²", "face": "RhAl(110)", "about": "Part of a network of reactions for the thermal atomic layer deposition of RhAl on itself. The slab was cut from the crystal at rev-vdW-DF2's lattice (a = 2.990 Å), and is 6.4 Å thick, with its lowest 50% of atoms held and Al and Rh outermost. In rev-vdW-DF2 it had the lowest surface energy of 8 endings of 5 low-index faces that aren't polar, each in its smallest cell, at chemical potentials midway between those of the film's equilibria with its two neighbouring solids. In rev-vdW-DF2's tests of this slab with Cl, CO and an adatom, a finer k-mesh than the energies' moved an energy of adsorption by up to 0.04 eV (2.3%), a wider cell (where the site was the same) by 0.009 eV (0.5%), and more held layers by 0.06 eV (3.7%), where the percentages are of those energies' mean size.", "method": "Plane-wave PAW DFT in our DFT code. rev-vdW-DF2 made the structures and vibrations, from starts that learned potentials proposed, and r²SCAN+rVV10, optB88-vdW and RPBE are single points on those structures. optB88-vdW is close kin to rev-vdW-DF2, so their agreement shows little. RPBE has no dispersion, so it binds large fragments too weakly, to the slab and to each other. A star marks what is adsorbed. Energies are electronic, with no zero-point energy unless they say so. PET-MAD ran with D3 dispersion. The slab is Al32Rh32, with its lowest 32 atoms held, in a cell of 1.01 nm² by 25 Å, with a dipole correction. Its k-mesh is 2×2 shifted for structures and 3×3 for energies, which are extrapolated from a Gaussian smearing of 0.2 eV. Each energy had a search for lower electronic states. rev-vdW-DF2's also tested for a magnet, and the other methods have spin only where it found one. In a bond or a structure the slab's atoms are marked (s) and the layer's (l), and z is from the slab's highest atom under the layer alone. Atoms count as bonded within 1.22 times the sum of their covalent radii plus 0.1 Å, and hollows of different stacking aren't told apart. Wavenumbers are with the slab held still, so by the reduced mass the stretch of a bond to one of its atoms is too low, by up to about half where that atom is much the lighter. The layer is held still too, so the stretch of a heavy atom's bond to one of its light atoms can be several times too low. The layer's copies are spectators, and whatever the equation names is added to them. Every structure has that same count, which stay whole on the slab but are arranged anew, and its energy is taken against the layer alone, as its own search arranged it, which needn't be the lowest way. What is added can squeeze the spectators into the rest of a small cell, which can cost more than on a wide face at this coverage. Only a metal atom that is added, bare or in a complex, may bond to spectators, and not if one of its ligands is their like. Any other bond to one counts as another species, and so as another step. Whether such a layer would form, or last at a process's temperature, isn't tested here.", "the_layer_alone_in_rev-vdW-DF2": {"copies_by_their_bonds": {"F to 2 Al": 6, "F to 1 Al and 1 Rh": 4, "F to 1 Al": 4}, "it_rebuilds_the_face": "It moves atoms of the slab by up to about 1.7 Å."}, "known_errors": ["Against 9 binding energies of H, O and small molecules on Ru, Rh and Ir, derived from measurements, the mean absolute error was 0.33 eV (29% of the mean size) in rev-vdW-DF2, 0.49 (43%) in r²SCAN+rVV10, 0.33 (29%) in optB88-vdW and 0.29 (25%) in RPBE. In rev-vdW-DF2, all of them were too strong. RPBE's error is mostly that of NH₃ and two alkanes, which it binds too weakly or not at all. In rev-vdW-DF2, 7 differences between them of over 0.2 eV (0.61 on average) were 25% off, and 100% had the right sign. So rev-vdW-DF2 missed our pass mark (0.2 eV and 25%, with differences under 50% off and 85% right in sign). Trends between faces are barely tested. No measured case had a halogen, a precursor or a large ligand, or was on Mo or a compound.", "In all 26 whole reactions that were checked against tabulated enthalpies (of metal halides, carbonyls and RuO₄), all four methods put the way from the gaseous precursor to the film too far uphill, by a mean 1.6 to 1.9 eV a molecule (47% to 57% of the mean size). Their spread doesn't show this error, and how it's shared among the steps is unknown.", "That check is of clean faces. Among spectators only two values were checked, water's binding among O on Ru and CO's barrier to burning among O on Rh (with 0.44 of a layer, against the measured 0.5), and the mean absolute error was 0.18 eV (20% of the mean size) in rev-vdW-DF2, 0.33 (37%) in r²SCAN+rVV10, 0.18 (21%) in optB88-vdW and 0.27 (30%) in RPBE. These are too few for a pass.", "A lower arrangement may exist. A fragment that is no step's reactant has seldom had such a start.", "Of 161 random states and tops on covered faces, a search twice as long from another seed found one lower by over 0.1 eV for 29 (18%), by 1.12 eV at most, and only a higher one for 25. It found one for 1 of the 2 that had none.", "In 14 random cases with no spin in the narrower cells, VASP's r²SCAN+rVV10 gave the saddles' heights over their two ends within 0.008 eV of this program's on average (1.0% of their mean size), and 0.04 eV at worst."], "search": "The learned potential PET-MAD relaxed 128 starts, and then 64 changes to the lowest. Some were set aside, as one of the slab's atoms left its site (27 starts); a spectator rose out of contact with the slab (13 starts); it broke up (1 start). Another learned potential relaxed the lowest again. DFT relaxed 4 of the proposed structures.", "reaction": "AlI(g) → AlI*", "its_energy_eV": {"covered": {"r²SCAN+rVV10": -4.99, "optB88-vdW": -4.03, "RPBE": -2.8, "signs": "agree"}, "clean": {"rev-vdW-DF2": -3.1, "r²SCAN+rVV10": -3.62, "optB88-vdW": -3.04, "RPBE": -2.69}}, "rise_from_the_clean_face_eV": {"r²SCAN+rVV10": -1.37, "optB88-vdW": -0.99, "RPBE": -0.11, "signs": "agree"}, "in_rev-vdW-DF2": {"bonded": "Al to 3 Al and 1 Rh; I to 1 Rh; Al to a spectator's F (×3)", "bonded_on_the_clean_face": "Al to 2 Al and 2 Rh", "bonds_to_the_slab_Å": {"Al1–Rh(s)": [2.52], "Al1–Al(s)": [2.75, 2.82, 2.87], "I2–Rh(s)": [2.87]}, "own_bonds_Å": {"Al1–I2": 2.59}, "bader_charge_e": 1.94, "bader_charges_e": {"Al1": 2.35, "I2": -0.41}, "work_function_eV": {"the_layer_alone": 6.86, "with_it": 5.84}, "wavenumbers_cm-1": "75 80 117 305 395 414", "to_the_nearest_spectators_Å": ["Al1–F(l) 1.83", "Al1–F(l) 1.85", "Al1–F(l) 1.88"], "structure_Å": "Al1 0.00 0.00 0.79; I2 -1.00 -2.33 1.35; Al(s) -1.71 0.47 -1.46; Al(s) 0.83 2.54 0.16; Al(s) 2.73 0.36 0.20; Rh(s) 0.92 0.42 -1.52; Rh(s) -0.81 -2.08 -1.51; F(l) 0.10 1.64 1.60; F(l) -1.72 0.55 0.36; F(l) 1.68 -0.33 1.57"}, "doubts": ["Some of these results are doubtful; see the notes after them."], "notes_on_the_results": {"doubts": ["AlI*, with the layer, moves an atom of the slab by about 1.89 Å, so it doesn't simply lie on the face as that was cut.", "In rev-vdW-DF2 1 of 4 starts of AlI* didn't stay as they were. The lowest of those moved an atom of the surface by 2.4 Å, 0.57 eV below the given state, which may be short-lived.", "The layer itself may not last. In rev-vdW-DF2 a structure of it in which one of the slab's atoms left its site lay 0.61 eV lower, and was set aside."]}, "run_times": ["a search for a fragment's layers with the learned potential PET-MAD (84 atoms): 1,673 s on 16 vCPUs (AMD EPYC).", "anneals by molecular dynamics, and relaxations with a learned potential, and not DFT (78 atoms): 96 s on one shared H100.", "relaxations with a learned potential, and not DFT, 2 runs (78 to 80 atoms): 1 to 2 s each on one shared H100.", "rev-vdW-DF2 relaxation of a slab in our DFT code, 9 runs (78 to 80 atoms): 59 to 266 s each on 16 vCPUs (AMD EPYC, Intel Xeon).", "rev-vdW-DF2 single point on a slab in our DFT code, with a search for lower electronic states, 7 runs (78 to 80 atoms): 18 to 618 s each on 16 vCPUs (AMD EPYC, Intel Xeon).", "a search for a fragment's poses with the learned potential PET-MAD (66 atoms): 74 s on 16 vCPUs (AMD EPYC).", "a search for a fragment's poses among spectators with the learned potential PET-MAD (80 atoms): 861 s on 16 vCPUs (AMD EPYC).", "r²SCAN+rVV10 single point on a slab in our DFT code, with a search for lower electronic states, 3 runs (78 to 80 atoms): 76 to 339 s each on 16 vCPUs (AMD EPYC, Intel Xeon).", "optB88-vdW single point on a slab in our DFT code, with a search for lower electronic states, 3 runs (78 to 80 atoms): 36 to 45 s each on 16 vCPUs (AMD EPYC).", "RPBE single point on a slab in our DFT code, with a search for lower electronic states, 3 runs (78 to 80 atoms): 33 to 55 s each on 16 vCPUs (AMD EPYC, Intel Xeon).", "rev-vdW-DF2 force constants of an adsorbate by finite differences in our DFT code (80 atoms): 190 s on 16 vCPUs (Intel Xeon)."]}